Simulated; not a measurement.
{"series": "Responses to fields and strains: Hf0.5Zr0.5O2 with 2n Y on cation sites and n anion vacancies, in a cell of 32 formula units, stress-free", "what_changes": "the number n", "about": "These values are gathered from the members' own records, and the series may have further members that aren't given here. A pair of members is compared in the methods that have both. The methods disagree on it if two put it in opposite orders, each by more than any stated margin, and it's otherwise too close to tell if one is within that margin. Signs are counted likewise. A percentage is null where the mean size is within the margin. Agreement between methods doesn't show that they're right.", "quantities": [{"quantity": "the polar phase's mean static permittivity", "methods_and_checks": ["DFT, for one domain at 0 K, from structures that the learned potential PET-MAD proposed. Each functional has its own relaxations. Against measurements, the static permittivity of stress-free cells in r²SCAN+rVV10 had errors of −31 to +145% (8 values) in HfO2 and its alloys and −11 to +27% (6 values) in ZrO2 and its alloys."], "members": [{"member": "n = 0 (Hf16Zr16O64)", "r²SCAN+rVV10": 22.9, "r²SCAN": 23.6, "PBEsol": 24.2, "LDA": 22.7, "HSE06": 22.7}, {"member": "n = 1 (Hf15Zr15Y2O63)", "r²SCAN+rVV10": 22.9, "r²SCAN": 23.6, "PBEsol": 24.2, "LDA": 22.8, "HSE06": 22.7}, {"member": "n = 2 (Hf14Zr14Y4O62)", "r²SCAN+rVV10": 24.2, "r²SCAN": 24.7, "PBEsol": 25.9, "LDA": 25.1, "HSE06": 24.2}, {"member": "n = 3 (Hf13Zr13Y6O61)", "note": "In every method the polar cell lies 25 to 31% of the way from the pure phase to the antipolar phase or the tetragonal phase, so its piezoelectric constants can be far from an undistorted one's. Of two searches for the stress-free polar phase, before any neutral vacancy was added, the less distorted cell was kept, which lay 25% of the way to another phase or variant. The other, at 39%, was 24 meV per formula unit lower in r²SCAN+rVV10.", "r²SCAN+rVV10": 25.5, "r²SCAN": 25.9, "PBEsol": 26.8, "LDA": 30.4, "HSE06": 25.1}], "agreement": {"margin": 0.3, "all methods": {"on_each_member's_sign": {"agree": 4, "disagree": 0}, "on_each_pair's_order": {"agree": 5, "disagree": 0, "too_close_to_tell": 1}}, "r²SCAN against r²SCAN+rVV10": {"on_each_member's_sign": {"agree": 4, "disagree": 0}, "on_each_pair's_order": {"agree": 5, "disagree": 0, "too_close_to_tell": 1}, "mean_difference": 0.575, "mean_absolute_difference_as_percent_of_the_mean_size": 2.4, "mean_absolute_difference_in_changes_between_members_as_percent_of_their_mean_size": 12.1}, "PBEsol against r²SCAN+rVV10": {"on_each_member's_sign": {"agree": 4, "disagree": 0}, "on_each_pair's_order": {"agree": 5, "disagree": 0, "too_close_to_tell": 1}, "mean_difference": 1.4, "mean_absolute_difference_as_percent_of_the_mean_size": 5.9, "mean_absolute_difference_in_changes_between_members_as_percent_of_their_mean_size": 13.2}, "LDA against r²SCAN+rVV10": {"on_each_member's_sign": {"agree": 4, "disagree": 0}, "on_each_pair's_order": {"agree": 5, "disagree": 0, "too_close_to_tell": 1}, "mean_difference": 1.38, "mean_absolute_difference_as_percent_of_the_mean_size": 6.4, "mean_absolute_difference_in_changes_between_members_as_percent_of_their_mean_size": 179.1}, "HSE06 against r²SCAN+rVV10": {"on_each_member's_sign": {"agree": 4, "disagree": 0}, "on_each_pair's_order": {"agree": 5, "disagree": 0, "too_close_to_tell": 1}, "mean_difference": -0.2, "mean_absolute_difference_as_percent_of_the_mean_size": 0.8, "mean_absolute_difference_in_changes_between_members_as_percent_of_their_mean_size": 13.2}}}, {"quantity": "the polar phase's e33, in C/m²", "methods_and_checks": ["DFT, for one domain at 0 K, from structures that the learned potential PET-MAD proposed. Each functional has its own relaxations. Signs are for an axis along the polarisation, as counted from the fluorite structure. This quantity wasn't checked against measurements in HfO2 or ZrO2."], "members": [{"member": "n = 0 (Hf16Zr16O64)", "r²SCAN+rVV10": -1.52, "r²SCAN": -1.37, "PBEsol": -1.44, "LDA": -1.61, "HSE06": -1.35}, {"member": "n = 1 (Hf15Zr15Y2O63)", "r²SCAN+rVV10": -1.43, "r²SCAN": -1.25, "PBEsol": -1.32, "LDA": -1.52, "HSE06": -1.19}, {"member": "n = 2 (Hf14Zr14Y4O62)", "r²SCAN": -0.53, "PBEsol": -0.59, "LDA": -0.75, "HSE06": -0.42}, {"member": "n = 3 (Hf13Zr13Y6O61)", "note": "In every method the polar cell lies 25 to 31% of the way from the pure phase to the antipolar phase or the tetragonal phase, so its piezoelectric constants can be far from an undistorted one's. Of two searches for the stress-free polar phase, before any neutral vacancy was added, the less distorted cell was kept, which lay 25% of the way to another phase or variant. The other, at 39%, was 24 meV per formula unit lower in r²SCAN+rVV10.", "r²SCAN": -0.62, "PBEsol": -0.6, "LDA": -0.09, "HSE06": -0.5}]}, {"quantity": "the polar phase's d33 with its plane clamped, in pm/V", "methods_and_checks": ["DFT, for one domain at 0 K, from structures that the learned potential PET-MAD proposed. Each functional has its own relaxations. Signs are for an axis along the polarisation, as counted from the fluorite structure. This quantity wasn't checked against measurements in HfO2 or ZrO2."], "members": [{"member": "n = 0 (Hf16Zr16O64)", "r²SCAN+rVV10": -3.88, "r²SCAN": -3.48, "PBEsol": -3.82, "LDA": -4.16, "HSE06": -3.32}, {"member": "n = 1 (Hf15Zr15Y2O63)", "r²SCAN+rVV10": -3.8, "r²SCAN": -3.29, "PBEsol": -3.64, "LDA": -4.03, "HSE06": -3.03}, {"member": "n = 2 (Hf14Zr14Y4O62)", "r²SCAN": -1.22, "PBEsol": -1.41, "LDA": -1.76, "HSE06": -0.87}, {"member": "n = 3 (Hf13Zr13Y6O61)", "note": "In every method the polar cell lies 25 to 31% of the way from the pure phase to the antipolar phase or the tetragonal phase, so its piezoelectric constants can be far from an undistorted one's. Of two searches for the stress-free polar phase, before any neutral vacancy was added, the less distorted cell was kept, which lay 25% of the way to another phase or variant. The other, at 39%, was 24 meV per formula unit lower in r²SCAN+rVV10.", "r²SCAN": -1.7, "PBEsol": -1.71, "LDA": -0.29, "HSE06": -1.34}]}, {"quantity": "the tetragonal phase's mean static permittivity", "methods_and_checks": ["DFT, for one domain at 0 K, from structures that the learned potential PET-MAD proposed. Each functional has its own relaxations. Against measurements, the static permittivity of stress-free cells in r²SCAN+rVV10 had errors of −31 to +145% (8 values) in HfO2 and its alloys and −11 to +27% (6 values) in ZrO2 and its alloys."], "members": [{"member": "n = 0 (Hf16Zr16O64)", "r²SCAN+rVV10": 60.2, "r²SCAN": 77.3, "PBEsol": 63.4, "LDA": 46.2, "HSE06": 62.9}, {"member": "n = 1 (Hf15Zr15Y2O63)", "r²SCAN+rVV10": 46.2, "r²SCAN": 59.1, "PBEsol": 49.0, "LDA": 38.3, "HSE06": 50.1}, {"member": "n = 2 (Hf14Zr14Y4O62)", "note": "In r²SCAN, PBEsol and HSE06 the tetragonal cell has distorted with the cell's own period, and only 71 to 76% of the Hf and Zr that could have eight bonds keep them. That can halve its permittivity.", "r²SCAN+rVV10": 32.8, "r²SCAN": 37.4, "PBEsol": 35.4, "LDA": 31.0, "HSE06": 33.9}, {"member": "n = 3 (Hf13Zr13Y6O61)", "note": "In r²SCAN+rVV10 it's nearer to the cubic phase than to the tetragonal one. In every method the tetragonal cell has distorted with the cell's own period, and only 55 to 62% of the Hf and Zr that could have eight bonds keep them. That can halve its permittivity.", "r²SCAN+rVV10": 29.0, "r²SCAN": 30.7, "PBEsol": 31.0, "LDA": 27.7, "HSE06": 29.0}], "agreement": {"margin": 0.5, "all methods": {"on_each_member's_sign": {"agree": 4, "disagree": 0}, "on_each_pair's_order": {"agree": 6, "disagree": 0}}, "r²SCAN against r²SCAN+rVV10": {"on_each_member's_sign": {"agree": 4, "disagree": 0}, "on_each_pair's_order": {"agree": 6, "disagree": 0}, "mean_difference": 9.07, "mean_absolute_difference_as_percent_of_the_mean_size": 21.6, "mean_absolute_difference_in_changes_between_members_as_percent_of_their_mean_size": 50.9}, "PBEsol against r²SCAN+rVV10": {"on_each_member's_sign": {"agree": 4, "disagree": 0}, "on_each_pair's_order": {"agree": 6, "disagree": 0}, "mean_difference": 2.65, "mean_absolute_difference_as_percent_of_the_mean_size": 6.3, "mean_absolute_difference_in_changes_between_members_as_percent_of_their_mean_size": 3.6}, "LDA against r²SCAN+rVV10": {"on_each_member's_sign": {"agree": 4, "disagree": 0}, "on_each_pair's_order": {"agree": 6, "disagree": 0}, "mean_difference": -6.25, "mean_absolute_difference_as_percent_of_the_mean_size": 14.9, "mean_absolute_difference_in_changes_between_members_as_percent_of_their_mean_size": 41.3}, "HSE06 against r²SCAN+rVV10": {"on_each_member's_sign": {"agree": 4, "disagree": 0}, "on_each_pair's_order": {"agree": 6, "disagree": 0}, "mean_difference": 1.92, "mean_absolute_difference_as_percent_of_the_mean_size": 4.6, "mean_absolute_difference_in_changes_between_members_as_percent_of_their_mean_size": 12.4}}}, {"quantity": "the monoclinic phase's mean static permittivity", "methods_and_checks": ["DFT, for one domain at 0 K, from structures that the learned potential PET-MAD proposed. Each functional has its own relaxations. Against measurements, the static permittivity of stress-free cells in r²SCAN+rVV10 had errors of −31 to +145% (8 values) in HfO2 and its alloys and −11 to +27% (6 values) in ZrO2 and its alloys."], "members": [{"member": "n = 0 (Hf16Zr16O64)", "r²SCAN+rVV10": 18.5, "r²SCAN": 18.8, "PBEsol": 19.4, "LDA": 18.5, "HSE06": 18.1}, {"member": "n = 1 (Hf15Zr15Y2O63)", "r²SCAN+rVV10": 18.1, "r²SCAN": 18.5, "PBEsol": 19.0, "LDA": 18.0, "HSE06": 17.8}, {"member": "n = 2 (Hf14Zr14Y4O62)", "r²SCAN+rVV10": 18.1, "r²SCAN": 18.5, "PBEsol": 19.0, "LDA": 18.0, "HSE06": 17.8}, {"member": "n = 3 (Hf13Zr13Y6O61)", "r²SCAN+rVV10": 17.6, "r²SCAN": 18.0, "PBEsol": 18.5, "LDA": 17.5, "HSE06": 17.3}], "agreement": {"margin": 0.2, "all methods": {"on_each_member's_sign": {"agree": 4, "disagree": 0}, "on_each_pair's_order": {"agree": 5, "disagree": 0, "too_close_to_tell": 1}}, "r²SCAN against r²SCAN+rVV10": {"on_each_member's_sign": {"agree": 4, "disagree": 0}, "on_each_pair's_order": {"agree": 5, "disagree": 0, "too_close_to_tell": 1}, "mean_difference": 0.375, "mean_absolute_difference_as_percent_of_the_mean_size": 2.1, "mean_absolute_difference_in_changes_between_members_as_percent_of_their_mean_size": 11.1}, "PBEsol against r²SCAN+rVV10": {"on_each_member's_sign": {"agree": 4, "disagree": 0}, "on_each_pair's_order": {"agree": 5, "disagree": 0, "too_close_to_tell": 1}, "mean_difference": 0.9, "mean_absolute_difference_as_percent_of_the_mean_size": 5.0, "mean_absolute_difference_in_changes_between_members_as_percent_of_their_mean_size": 0.0}, "LDA against r²SCAN+rVV10": {"on_each_member's_sign": {"agree": 4, "disagree": 0}, "on_each_pair's_order": {"agree": 5, "disagree": 0, "too_close_to_tell": 1}, "mean_difference": -0.075, "mean_absolute_difference_as_percent_of_the_mean_size": 0.4, "mean_absolute_difference_in_changes_between_members_as_percent_of_their_mean_size": 11.1}, "HSE06 against r²SCAN+rVV10": {"on_each_member's_sign": {"agree": 4, "disagree": 0}, "on_each_pair's_order": {"agree": 5, "disagree": 0, "too_close_to_tell": 1}, "mean_difference": -0.325, "mean_absolute_difference_as_percent_of_the_mean_size": 1.8, "mean_absolute_difference_in_changes_between_members_as_percent_of_their_mean_size": 11.1}}}]}